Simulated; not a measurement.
{"series": "On InF₃(01-12), a reagent hands one Cl to one In atom that has 2 already, and leaves with one of the surface's halogen atoms", "what_changes": "the reagent", "about": "These values are gathered from the members' own records, and the series may have further members that aren't given here. A pair of members is compared in the methods that have both. The methods disagree on it if two put it in opposite orders, each by more than any stated margin, and it's otherwise too close to tell if one is within that margin. Signs are counted likewise. A percentage is null where the mean size is within the margin. Agreement between methods doesn't show that they're right.", "quantities": [{"quantity": "the barrier from the lowest earlier minimum on the surface to the saddle, in eV", "methods_and_checks": ["A model of a step in thermal atomic layer etching. Materials and reagents are varied systematically, so this pair needn't be a known or workable etch. A star marks what is bound to the surface. Each gas is the one written molecule, though some would condense or form dimers, as those of Al and Ga do strongly. Plane-wave PAW DFT on slabs in the DFT code, with no zero-point terms. A learned potential proposed the structures, r²SCAN+rVV10 converged them, and any other method is a single point on those. This sort missed our check against the temperatures at which chlorosilanes begin to exchange Cl for F on fluoride powders, which tests only an order. Over 14 cases, the path's highest point over the free reagent in r²SCAN+rVV10 put 16 of 22 like pairs (73%) in the measured order, where the mark was 75% and chance gives 50%. No other reagent or sort of surface was tested. Si(CH₃)₄, which doesn't react, lay above SiCl₄ on 5 of the 5 fluorides that have both values, where the mark was 5 of 6. No single step's measured barrier was found. RPBE has no dispersion term, so can put a state that dispersion binds, as it does a large adsorbed molecule, far too high. The methods' agreement is therefore also counted without it. A search with twice the effort and another seed led DFT to a highest saddle or a product over 0.1 eV lower in 8 of 28 repeated cases (by up to 1.19 eV), and to another sort of outcome in 3. On bare oxides alone, it found a lower one in 4 of 7. "], "members": [{"member": "AlCl(CH₃)₂", "note": "F* + AlCl(CH₃)₂ → Cl* + AlF(CH₃)₂. Al goes to a bridging F that isn't bonded to that In atom. Once the gas had left, the ligand moved to another atom. The forms with several ligands are from one search alone. Its starting surface may be metastable. The path rises with no saddle."}, {"member": "BCl₃", "note": "F* + BCl₃ → Cl* + BFCl₂. B goes to a bridging F that isn't bonded to that In atom. In r²SCAN+rVV10 this path's own products lie 0.5 eV above the saddle. Other bonds have also changed by the path's end. The forms with several ligands are from one search alone. Its starting surface may be metastable. Its own record lists a doubt. Its saddle is very loose, or another motion's.", "r²SCAN+rVV10": 0.91, "HSE06-D3(BJ)": 0.91, "rev-vdW-DF2": 0.8, "RPBE": 0.9, "ωB97M-V": 0.81}, {"member": "SiCl₄", "note": "F* + SiCl₄ → Cl* + SiFCl₃. Si goes to a bridging F that isn't bonded to that In atom. The Si–F bond is already made at the path's start, so its saddle is only a later part's, and an earlier one may lie higher. Other bonds have also changed by the path's end. The forms with several ligands are from one search alone. Its starting surface may be metastable. Its own record lists a doubt.", "r²SCAN+rVV10": 1.35, "HSE06-D3(BJ)": 1.46, "rev-vdW-DF2": 1.31, "RPBE": 1.52, "ωB97M-V": 1.35}, {"member": "TiCl₄", "note": "F* + TiCl₄ → Cl* + TiFCl₃. Ti goes to a bridging F that isn't bonded to that In atom. Once the gas had left, the ligand moved to another atom. The forms with several ligands are from one search alone. Its starting surface may be metastable. The path rises with no saddle."}], "agreement": {"margin": 0.03, "all methods but RPBE": {"on_each_member's_sign": {"agree": 2, "disagree": 0}, "on_each_pair's_order": {"agree": 1, "disagree": 0}}, "all methods": {"on_each_member's_sign": {"agree": 2, "disagree": 0}, "on_each_pair's_order": {"agree": 1, "disagree": 0}}, "HSE06-D3(BJ) against r²SCAN+rVV10": {"on_each_member's_sign": {"agree": 2, "disagree": 0}, "on_each_pair's_order": {"agree": 1, "disagree": 0}, "mean_difference": 0.055, "mean_absolute_difference_as_percent_of_the_mean_size": 4.9, "mean_absolute_difference_in_changes_between_members_as_percent_of_their_mean_size": 25.0}, "rev-vdW-DF2 against r²SCAN+rVV10": {"on_each_member's_sign": {"agree": 2, "disagree": 0}, "on_each_pair's_order": {"agree": 1, "disagree": 0}, "mean_difference": -0.075, "mean_absolute_difference_as_percent_of_the_mean_size": 6.6, "mean_absolute_difference_in_changes_between_members_as_percent_of_their_mean_size": 15.9}, "ωB97M-V against r²SCAN+rVV10": {"on_each_member's_sign": {"agree": 2, "disagree": 0}, "on_each_pair's_order": {"agree": 1, "disagree": 0}, "mean_difference": -0.05, "mean_absolute_difference_as_percent_of_the_mean_size": 4.4, "mean_absolute_difference_in_changes_between_members_as_percent_of_their_mean_size": 22.7}, "RPBE against r²SCAN+rVV10": {"on_each_member's_sign": {"agree": 2, "disagree": 0}, "on_each_pair's_order": {"agree": 1, "disagree": 0}, "mean_difference": 0.08, "mean_absolute_difference_as_percent_of_the_mean_size": 8.0, "mean_absolute_difference_in_changes_between_members_as_percent_of_their_mean_size": 40.9}}}, {"quantity": "the largest rise on the whole way from the reactants to the products, any desorption included, in eV", "methods_and_checks": ["A model of a step in thermal atomic layer etching. Materials and reagents are varied systematically, so this pair needn't be a known or workable etch. A star marks what is bound to the surface. Each gas is the one written molecule, though some would condense or form dimers, as those of Al and Ga do strongly. Plane-wave PAW DFT on slabs in the DFT code, with no zero-point terms. A learned potential proposed the structures, r²SCAN+rVV10 converged them, and any other method is a single point on those. This sort missed our check against the temperatures at which chlorosilanes begin to exchange Cl for F on fluoride powders, which tests only an order. Over 14 cases, the path's highest point over the free reagent in r²SCAN+rVV10 put 16 of 22 like pairs (73%) in the measured order, where the mark was 75% and chance gives 50%. No other reagent or sort of surface was tested. Si(CH₃)₄, which doesn't react, lay above SiCl₄ on 5 of the 5 fluorides that have both values, where the mark was 5 of 6. No single step's measured barrier was found. RPBE has no dispersion term, so can put a state that dispersion binds, as it does a large adsorbed molecule, far too high. The methods' agreement is therefore also counted without it. A search with twice the effort and another seed led DFT to a highest saddle or a product over 0.1 eV lower in 8 of 28 repeated cases (by up to 1.19 eV), and to another sort of outcome in 3. On bare oxides alone, it found a lower one in 4 of 7. "], "members": [{"member": "AlCl(CH₃)₂", "note": "F* + AlCl(CH₃)₂ → Cl* + AlF(CH₃)₂. Al goes to a bridging F that isn't bonded to that In atom. Once the gas had left, the ligand moved to another atom. The path was followed only to where the leaving halogen is still bonded to the surface, so a saddle may follow, and the rise may be larger. The forms with several ligands are from one search alone. Its starting surface may be metastable. No saddle was found on its path. Its own record lists a doubt.", "r²SCAN+rVV10": 2.15, "HSE06-D3(BJ)": 1.94, "rev-vdW-DF2": 1.73, "RPBE": 0.59, "ωB97M-V": 2.06}, {"member": "BCl₃", "note": "F* + BCl₃ → Cl* + BFCl₂. B goes to a bridging F that isn't bonded to that In atom. In r²SCAN+rVV10 this path's own products lie 0.5 eV above the saddle. Other bonds have also changed by the path's end. The forms with several ligands are from one search alone. Its starting surface may be metastable. Its path ends far above the lowest product."}, {"member": "SiCl₄", "note": "F* + SiCl₄ → Cl* + SiFCl₃. Si goes to a bridging F that isn't bonded to that In atom. The Si–F bond is already made at the path's start, so its saddle is only a later part's, and an earlier one may lie higher. Other bonds have also changed by the path's end. No deeper bound state was searched for in this case. The forms with several ligands are from one search alone. Its starting surface may be metastable. Its own record lists a doubt.", "r²SCAN+rVV10": 1.35, "HSE06-D3(BJ)": 1.46, "rev-vdW-DF2": 1.31, "RPBE": 2.18, "ωB97M-V": 1.35}, {"member": "TiCl₄", "note": "F* + TiCl₄ → Cl* + TiFCl₃. Ti goes to a bridging F that isn't bonded to that In atom. Once the gas had left, the ligand moved to another atom. The path was followed only to where the leaving halogen is still bonded to the surface, so a saddle may follow, and the rise may be larger. The forms with several ligands are from one search alone. Its starting surface may be metastable. No saddle was found on its path. Its own record lists a doubt.", "r²SCAN+rVV10": 1.74, "HSE06-D3(BJ)": 1.54, "rev-vdW-DF2": 1.25, "RPBE": 0.09, "ωB97M-V": 1.64}], "agreement": {"margin": 0.03, "all methods but RPBE": {"on_each_member's_sign": {"agree": 3, "disagree": 0}, "on_each_pair's_order": {"agree": 2, "disagree": 1}}, "all methods": {"on_each_member's_sign": {"agree": 3, "disagree": 0}, "on_each_pair's_order": {"agree": 1, "disagree": 2}}, "HSE06-D3(BJ) against r²SCAN+rVV10": {"on_each_member's_sign": {"agree": 3, "disagree": 0}, "on_each_pair's_order": {"agree": 3, "disagree": 0}, "mean_difference": -0.1, "mean_absolute_difference_as_percent_of_the_mean_size": 9.9, "mean_absolute_difference_in_changes_between_members_as_percent_of_their_mean_size": 40.0}, "rev-vdW-DF2 against r²SCAN+rVV10": {"on_each_member's_sign": {"agree": 3, "disagree": 0}, "on_each_pair's_order": {"agree": 2, "disagree": 1}, "mean_difference": -0.317, "mean_absolute_difference_as_percent_of_the_mean_size": 18.1, "mean_absolute_difference_in_changes_between_members_as_percent_of_their_mean_size": 56.3}, "ωB97M-V against r²SCAN+rVV10": {"on_each_member's_sign": {"agree": 3, "disagree": 0}, "on_each_pair's_order": {"agree": 3, "disagree": 0}, "mean_difference": -0.0633, "mean_absolute_difference_as_percent_of_the_mean_size": 3.6, "mean_absolute_difference_in_changes_between_members_as_percent_of_their_mean_size": 12.5}, "RPBE against r²SCAN+rVV10": {"on_each_member's_sign": {"agree": 3, "disagree": 0}, "on_each_pair's_order": {"agree": 1, "disagree": 2}, "mean_difference": -0.793, "mean_absolute_difference_as_percent_of_the_mean_size": 77.1, "mean_absolute_difference_in_changes_between_members_as_percent_of_their_mean_size": 310.0}}}, {"quantity": "the saddle's energy from the gas, in eV", "methods_and_checks": ["A model of a step in thermal atomic layer etching. Materials and reagents are varied systematically, so this pair needn't be a known or workable etch. A star marks what is bound to the surface. Each gas is the one written molecule, though some would condense or form dimers, as those of Al and Ga do strongly. Plane-wave PAW DFT on slabs in the DFT code, with no zero-point terms. A learned potential proposed the structures, r²SCAN+rVV10 converged them, and any other method is a single point on those. This sort missed our check against the temperatures at which chlorosilanes begin to exchange Cl for F on fluoride powders, which tests only an order. Over 14 cases, the path's highest point over the free reagent in r²SCAN+rVV10 put 16 of 22 like pairs (73%) in the measured order, where the mark was 75% and chance gives 50%. No other reagent or sort of surface was tested. Si(CH₃)₄, which doesn't react, lay above SiCl₄ on 5 of the 5 fluorides that have both values, where the mark was 5 of 6. No single step's measured barrier was found. RPBE has no dispersion term, so can put a state that dispersion binds, as it does a large adsorbed molecule, far too high. The methods' agreement is therefore also counted without it. A search with twice the effort and another seed led DFT to a highest saddle or a product over 0.1 eV lower in 8 of 28 repeated cases (by up to 1.19 eV), and to another sort of outcome in 3. On bare oxides alone, it found a lower one in 4 of 7. "], "members": [{"member": "AlCl(CH₃)₂", "note": "F* + AlCl(CH₃)₂ → Cl* + AlF(CH₃)₂. Al goes to a bridging F that isn't bonded to that In atom. Once the gas had left, the ligand moved to another atom. The forms with several ligands are from one search alone. Its starting surface may be metastable. The path rises with no saddle."}, {"member": "BCl₃", "note": "F* + BCl₃ → Cl* + BFCl₂. B goes to a bridging F that isn't bonded to that In atom. In r²SCAN+rVV10 this path's own products lie 0.5 eV above the saddle. Other bonds have also changed by the path's end. The forms with several ligands are from one search alone. Its starting surface may be metastable. Its own record lists a doubt.", "r²SCAN+rVV10": -0.43, "HSE06-D3(BJ)": -0.39, "rev-vdW-DF2": -0.28, "RPBE": 0.51, "ωB97M-V": -0.43}, {"member": "SiCl₄", "note": "F* + SiCl₄ → Cl* + SiFCl₃. Si goes to a bridging F that isn't bonded to that In atom. The Si–F bond is already made at the path's start, so its saddle is only a later part's, and an earlier one may lie higher. Other bonds have also changed by the path's end. The forms with several ligands are from one search alone. Its starting surface may be metastable. Its own record lists a doubt.", "r²SCAN+rVV10": 0.87, "HSE06-D3(BJ)": 0.95, "rev-vdW-DF2": 0.99, "RPBE": 2.18, "ωB97M-V": 0.89}, {"member": "TiCl₄", "note": "F* + TiCl₄ → Cl* + TiFCl₃. Ti goes to a bridging F that isn't bonded to that In atom. Once the gas had left, the ligand moved to another atom. The forms with several ligands are from one search alone. Its starting surface may be metastable. The path rises with no saddle."}], "agreement": {"margin": 0.03, "all methods but RPBE": {"on_each_member's_sign": {"agree": 2, "disagree": 0}, "on_each_pair's_order": {"agree": 1, "disagree": 0}}, "all methods": {"on_each_member's_sign": {"agree": 1, "disagree": 1}, "on_each_pair's_order": {"agree": 1, "disagree": 0}}, "HSE06-D3(BJ) against r²SCAN+rVV10": {"on_each_member's_sign": {"agree": 2, "disagree": 0}, "on_each_pair's_order": {"agree": 1, "disagree": 0}, "mean_difference": 0.06, "mean_absolute_difference_as_percent_of_the_mean_size": 9.2, "mean_absolute_difference_in_changes_between_members_as_percent_of_their_mean_size": 3.1}, "rev-vdW-DF2 against r²SCAN+rVV10": {"on_each_member's_sign": {"agree": 2, "disagree": 0}, "on_each_pair's_order": {"agree": 1, "disagree": 0}, "mean_difference": 0.135, "mean_absolute_difference_as_percent_of_the_mean_size": 20.8, "mean_absolute_difference_in_changes_between_members_as_percent_of_their_mean_size": 2.3}, "ωB97M-V against r²SCAN+rVV10": {"on_each_member's_sign": {"agree": 2, "disagree": 0}, "on_each_pair's_order": {"agree": 1, "disagree": 0}, "mean_difference": 0.01, "mean_absolute_difference_as_percent_of_the_mean_size": 1.5, "mean_absolute_difference_in_changes_between_members_as_percent_of_their_mean_size": 1.5}, "RPBE against r²SCAN+rVV10": {"on_each_member's_sign": {"agree": 1, "disagree": 1}, "on_each_pair's_order": {"agree": 1, "disagree": 0}, "mean_difference": 1.12, "mean_absolute_difference_as_percent_of_the_mean_size": 173.1, "mean_absolute_difference_in_changes_between_members_as_percent_of_their_mean_size": 28.5}}}, {"quantity": "the adsorption energy, in eV", "methods_and_checks": ["A model of a step in thermal atomic layer etching. Materials and reagents are varied systematically, so this pair needn't be a known or workable etch. A star marks what is bound to the surface. Each gas is the one written molecule, though some would condense or form dimers, as those of Al and Ga do strongly. Plane-wave PAW DFT on slabs in the DFT code, with no zero-point terms. A learned potential proposed the structures, r²SCAN+rVV10 converged them, and any other method is a single point on those. This sort missed our check against the temperatures at which chlorosilanes begin to exchange Cl for F on fluoride powders, which tests only an order. Over 14 cases, the path's highest point over the free reagent in r²SCAN+rVV10 put 16 of 22 like pairs (73%) in the measured order, where the mark was 75% and chance gives 50%. No other reagent or sort of surface was tested. Si(CH₃)₄, which doesn't react, lay above SiCl₄ on 5 of the 5 fluorides that have both values, where the mark was 5 of 6. No single step's measured barrier was found. RPBE has no dispersion term, so can put a state that dispersion binds, as it does a large adsorbed molecule, far too high. The methods' agreement is therefore also counted without it. A search with twice the effort and another seed led DFT to a highest saddle or a product over 0.1 eV lower in 8 of 28 repeated cases (by up to 1.19 eV), and to another sort of outcome in 3. On bare oxides alone, it found a lower one in 4 of 7. "], "members": [{"member": "AlCl(CH₃)₂", "note": "F* + AlCl(CH₃)₂ → Cl* + AlF(CH₃)₂. The gas is bound as an adduct, by its Al to the surface's F. Once the gas had left, the ligand moved to another atom. The forms with several ligands are from one search alone. Its starting surface may be metastable. Its own record lists a doubt.", "r²SCAN+rVV10": -2.38, "HSE06-D3(BJ)": -2.2, "rev-vdW-DF2": -2.02, "RPBE": -0.63, "ωB97M-V": -2.31}, {"member": "BCl₃", "note": "F* + BCl₃ → Cl* + BFCl₂. The gas is bound as an adduct, by its B to the surface's F. The forms with several ligands are from one search alone. Its starting surface may be metastable. Its own record lists a doubt.", "r²SCAN+rVV10": -1.55, "HSE06-D3(BJ)": -1.56, "rev-vdW-DF2": -1.35, "RPBE": -0.39, "ωB97M-V": -1.52}, {"member": "SiCl₄", "note": "F* + SiCl₄ → Cl* + SiFCl₃. The gas is bound as an adduct, by its Si to the surface's F. The forms with several ligands are from one search alone. Its starting surface may be metastable. Its own record lists a doubt.", "r²SCAN+rVV10": -0.48, "HSE06-D3(BJ)": -0.51, "rev-vdW-DF2": -0.32, "RPBE": 0.65, "ωB97M-V": -0.46}, {"member": "TiCl₄", "note": "F* + TiCl₄ → Cl* + TiFCl₃. The gas is bound as an adduct, by its Ti to the surface's F. Once the gas had left, the ligand moved to another atom. The forms with several ligands are from one search alone. Its starting surface may be metastable. Its own record lists a doubt.", "r²SCAN+rVV10": -1.97, "HSE06-D3(BJ)": -1.8, "rev-vdW-DF2": -1.51, "RPBE": 0.09, "ωB97M-V": -1.91}], "agreement": {"margin": 0.03, "all methods but RPBE": {"on_each_member's_sign": {"agree": 4, "disagree": 0}, "on_each_pair's_order": {"agree": 6, "disagree": 0}}, "all methods": {"on_each_member's_sign": {"agree": 2, "disagree": 2}, "on_each_pair's_order": {"agree": 5, "disagree": 1}}, "HSE06-D3(BJ) against r²SCAN+rVV10": {"on_each_member's_sign": {"agree": 4, "disagree": 0}, "on_each_pair's_order": {"agree": 6, "disagree": 0}, "mean_difference": 0.0775, "mean_absolute_difference_as_percent_of_the_mean_size": 6.1, "mean_absolute_difference_in_changes_between_members_as_percent_of_their_mean_size": 13.2}, "rev-vdW-DF2 against r²SCAN+rVV10": {"on_each_member's_sign": {"agree": 4, "disagree": 0}, "on_each_pair's_order": {"agree": 6, "disagree": 0}, "mean_difference": 0.295, "mean_absolute_difference_as_percent_of_the_mean_size": 18.5, "mean_absolute_difference_in_changes_between_members_as_percent_of_their_mean_size": 17.3}, "ωB97M-V against r²SCAN+rVV10": {"on_each_member's_sign": {"agree": 4, "disagree": 0}, "on_each_pair's_order": {"agree": 6, "disagree": 0}, "mean_difference": 0.045, "mean_absolute_difference_as_percent_of_the_mean_size": 2.8, "mean_absolute_difference_in_changes_between_members_as_percent_of_their_mean_size": 2.9}, "RPBE against r²SCAN+rVV10": {"on_each_member's_sign": {"agree": 2, "disagree": 2}, "on_each_pair's_order": {"agree": 5, "disagree": 1}, "mean_difference": 1.52, "mean_absolute_difference_as_percent_of_the_mean_size": 95.6, "mean_absolute_difference_in_changes_between_members_as_percent_of_their_mean_size": 55.2}}}, {"quantity": "the reaction energy, in eV", "methods_and_checks": ["A model of a step in thermal atomic layer etching. Materials and reagents are varied systematically, so this pair needn't be a known or workable etch. A star marks what is bound to the surface. Each gas is the one written molecule, though some would condense or form dimers, as those of Al and Ga do strongly. Plane-wave PAW DFT on slabs in the DFT code, with no zero-point terms. A learned potential proposed the structures, r²SCAN+rVV10 converged them, and any other method is a single point on those. This sort missed our check against the temperatures at which chlorosilanes begin to exchange Cl for F on fluoride powders, which tests only an order. Over 14 cases, the path's highest point over the free reagent in r²SCAN+rVV10 put 16 of 22 like pairs (73%) in the measured order, where the mark was 75% and chance gives 50%. No other reagent or sort of surface was tested. Si(CH₃)₄, which doesn't react, lay above SiCl₄ on 5 of the 5 fluorides that have both values, where the mark was 5 of 6. No single step's measured barrier was found. RPBE has no dispersion term, so can put a state that dispersion binds, as it does a large adsorbed molecule, far too high. The methods' agreement is therefore also counted without it. A search with twice the effort and another seed led DFT to a highest saddle or a product over 0.1 eV lower in 8 of 28 repeated cases (by up to 1.19 eV), and to another sort of outcome in 3. On bare oxides alone, it found a lower one in 4 of 7. "], "members": [{"member": "AlCl(CH₃)₂", "note": "F* + AlCl(CH₃)₂ → Cl* + AlF(CH₃)₂. Once the gas had left, the ligand moved to another atom. A first search with the ligand held on the reacting atom put it 0.1 eV higher in r²SCAN+rVV10. The forms with several ligands are from one search alone. Its starting surface may be metastable. Its own record lists a doubt.", "r²SCAN+rVV10": -0.23, "HSE06-D3(BJ)": -0.26, "rev-vdW-DF2": -0.3, "RPBE": -0.04, "ωB97M-V": -0.24}, {"member": "BCl₃", "note": "F* + BCl₃ → Cl* + BFCl₂. The forms with several ligands are from one search alone. Its starting surface may be metastable. The surface after is in the lowest form that was found with the ligand on that atom, and not the path's own. In that form, 1 Cl lies under the surface, and no way there was calculated. So that state's energy isn't that of binding on top. Its own record lists a doubt. ", "r²SCAN+rVV10": -0.51, "rev-vdW-DF2": -0.51, "RPBE": -0.27, "HSE06-D3(BJ)": -0.57, "ωB97M-V": -0.57}, {"member": "SiCl₄", "note": "F* + SiCl₄ → Cl* + SiFCl₃. The forms with several ligands are from one search alone. Its starting surface may be metastable. The surface after is in the lowest form that was found with the ligand on that atom, and not the path's own. In that form, 1 Cl lies under the surface, and no way there was calculated. So that state's energy isn't that of binding on top. Its own record lists a doubt. ", "r²SCAN+rVV10": -0.44, "rev-vdW-DF2": -0.43, "RPBE": -0.2, "HSE06-D3(BJ)": -0.47, "ωB97M-V": -0.48}, {"member": "TiCl₄", "note": "F* + TiCl₄ → Cl* + TiFCl₃. Once the gas had left, the ligand moved to another atom. A first search with the ligand held on the reacting atom put it 0.1 eV higher in r²SCAN+rVV10. The forms with several ligands are from one search alone. Its starting surface may be metastable. Its own record lists a doubt.", "r²SCAN+rVV10": -0.23, "HSE06-D3(BJ)": -0.26, "rev-vdW-DF2": -0.26, "RPBE": -0.08, "ωB97M-V": -0.27}], "agreement": {"margin": 0.03, "all methods but RPBE": {"on_each_member's_sign": {"agree": 4, "disagree": 0}, "on_each_pair's_order": {"agree": 5, "disagree": 0, "too_close_to_tell": 1}}, "all methods": {"on_each_member's_sign": {"agree": 4, "disagree": 0}, "on_each_pair's_order": {"agree": 5, "disagree": 1}}, "HSE06-D3(BJ) against r²SCAN+rVV10": {"on_each_member's_sign": {"agree": 4, "disagree": 0}, "on_each_pair's_order": {"agree": 5, "disagree": 0, "too_close_to_tell": 1}, "mean_difference": -0.0375, "mean_absolute_difference_as_percent_of_the_mean_size": 10.6, "mean_absolute_difference_in_changes_between_members_as_percent_of_their_mean_size": 8.6}, "rev-vdW-DF2 against r²SCAN+rVV10": {"on_each_member's_sign": {"agree": 4, "disagree": 0}, "on_each_pair's_order": {"agree": 5, "disagree": 0, "too_close_to_tell": 1}, "mean_difference": -0.0225, "mean_absolute_difference_as_percent_of_the_mean_size": 7.8, "mean_absolute_difference_in_changes_between_members_as_percent_of_their_mean_size": 25.7}, "ωB97M-V against r²SCAN+rVV10": {"on_each_member's_sign": {"agree": 4, "disagree": 0}, "on_each_pair's_order": {"agree": 5, "disagree": 0, "too_close_to_tell": 1}, "mean_difference": -0.0375, "mean_absolute_difference_as_percent_of_the_mean_size": 10.6, "mean_absolute_difference_in_changes_between_members_as_percent_of_their_mean_size": 14.3}, "RPBE against r²SCAN+rVV10": {"on_each_member's_sign": {"agree": 4, "disagree": 0}, "on_each_pair's_order": {"agree": 5, "disagree": 0, "too_close_to_tell": 1}, "mean_difference": 0.205, "mean_absolute_difference_as_percent_of_the_mean_size": 58.2, "mean_absolute_difference_in_changes_between_members_as_percent_of_their_mean_size": 30.5}}}]}